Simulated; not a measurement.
{"formula": "AsS", "space_group": "Pbcn", "property": "self-trapping of a carrier as a small polaron", "of": {"carrier": "electron"}, "method": {"name": "r²SCAN+rVV10 supercell at one k-point, searched from several distortions in PBEsol, with the carrier's self-interaction avoided by taking its energy from an orbital of the distorted, neutral cell and its forces from a run with a twentieth of it, and corrected for the cell's size", "program": "VASP 6.6.1, with our DFT code for the permittivities, and pydefect 0.10.1 for the correction", "known_error": "In 34 cases in oxides and halides, of which only three were free holes, it agreed with measurement on whether a carrier traps itself."}, "notes": ["A starting distortion around a single atom was calculated for As, and for no other element."], "caution": "The crystal's structure or ground state is in some doubt; see the notes after the results.", "structure": {"cell": {"a": 7.481, "b": 10.343, "c": 18.463}, "sites": [["As", "8d", 0.1215, 0.1419, 0.202], ["As", "8d", 0.1283, 0.3723, 0.7936], ["As", "8d", 0.13, 0.0904, 0.9069], ["As", "8d", 0.1363, 0.393, 0.0338], ["S", "8d", 0.1124, 0.3903, 0.5431], ["S", "8d", 0.1161, 0.0672, 0.666], ["S", "8d", 0.1339, 0.1153, 0.4487], ["S", "8d", 0.1354, 0.4175, 0.3257]], "relaxed_in": "r²SCAN+rVV10", "starting_structure": "a calculated one from the Open Quantum Materials Database"}, "values": {"trapping_energy_eV": 0.0}, "ground_state": {"method": "r²SCAN+rVV10", "program": "our DFT code", "energy_above_hull_meV_per_atom": 24, "magnetic_order": "none"}, "notes_on_the_results": {"notes": ["The supercell has 128 atoms, and its images lie 12.8 Å apart. In that cell, at one mean-value k-point, away from Γ, VASP relaxed five starting distortions with PBEsol, and then with r²SCAN+rVV10 the lowest that stayed localised and the likeliest that didn't. In r²SCAN+rVV10, at that k-point, the undistorted cell's lowest empty orbital is 68% on As and 32% on S, counting only what lies within spheres about the atoms, which would miss much of it if it is s-like. The electron's level is the energy of the lowest empty orbital of the distorted, neutral cell.", "A localised electron is only metastable, and costs 0.37 eV more than a free one at the conduction-band bottom. So the trapping energy is given as 0. Its level lies 0.05 eV above that edge, and the distortion costs 0.32 eV.", "22% of its orbital is on one As, with 13% on another As and 10% on one S nearby. The first As's 3 bonds to S, of 2.25 to 2.34 Å, change by between −0.07 and +0.20 Å.", "These energies already include pydefect's correction for the cell's small size, mostly for the ions' polarisation beyond it. It lowers the electron's energy by 0.03 eV and deepens its level by 0.06 eV, but those parts depend on the supercell, and only the totals belong to the crystal. The correction uses a high-frequency permittivity of 8.2 to 10.7 by axis, and a static permittivity of 8.9 to 16.7 by axis.", "The remaining notes are on the crystal's structure and ground state.", "The crystal lies 24 meV per atom above another structure of this formula, a measured one (COD 4102905) in space group P2_1/c, made of separate As₄S₄ molecules.", "At its size, the gap in r²SCAN+rVV10 is typically 20 to 40% too narrow, by our tests, and can be under half the real one."]}, "run_times": {"this_property": ["Our DFT code, r²SCAN single point, 2 runs (64 atoms): 16 s (8 k-points) and 33 s (30 k-points) on 16 vCPUs (AMD EPYC).", "Our DFT code, r²SCAN single point with band energies, 4 runs (64 atoms, 24 k-points): from 25 s (bands at 4 k-points) to 57 s (bands at 36 k-points) on 16 vCPUs (AMD EPYC), summing to 2.3 min.", "Our DFT code, r²SCAN DFPT Γ-point phonons, permittivity and Born charges with their ground state (64 atoms, 30 k-points, further k-points of its own for the field's response): 17 min on 16 vCPUs (AMD EPYC).", "pydefect, finite-size charge corrections, 4 runs: 3 to 10 s each on 4 vCPUs (AMD EPYC), summing to 26 s."]}}